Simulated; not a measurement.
{"formula": "Ba2PdGa4Ge3", "space_group": "P-4m2", "property": "Bader charges", "method": {"name": "r²SCAN, with Bader's analysis of the density", "program": "our DFT code", "known_error": "In our tests on over 100 crystals, our DFT code's and VASP's mean charges of an element differed by 0.01 e in the median, and by about 0.3 e at most, in perchlorates, where our DFT code's match a calculation with all the electrons."}, "notes": ["Sites are numbered by element in the order of the structure's list, and are given only where an element's atoms differ by 0.05 e or more.", "A Bader charge is not an oxidation state: in a salt it's usually smaller, and in an alloy it also counts how the atoms share the space.", "Our own script averages the atoms' charges, and gives any maximum of the density on a bond between two like atoms of a non-metal or metalloid to those atoms.", "Electrons between the atoms, as in an electride, count as an atom's unless the density has a maximum there."], "structure": {"cell": {"a": 4.615, "c": 10.536}, "sites": [["Ba", "2g", 0, 0.5, 0.2476], ["Pd", "1a", 0, 0, 0], ["Ga", "1c", 0.5, 0.5, 0.5], ["Ga", "1d", 0, 0, 0.5], ["Ga", "2g", 0, 0.5, 0.884], ["Ge", "1b", 0.5, 0.5, 0], ["Ge", "2g", 0, 0.5, 0.6282]], "relaxed_in": "r²SCAN", "starting_structure": "a calculated one from the Alexandria database"}, "values": {"mean_charges_e": {"Ba": 1.25, "Pd": -0.81, "Ga": 0.06, "Ge": -0.64}, "charges_of_unlike_sites_e": {"Ge1": -0.46, "Ge2": -0.73}, "mean_basin_volumes_Å3": {"Ba": 25.9, "Pd": 23.5, "Ga": 19.0, "Ge": 24.3}}, "ground_state": {"method": "r²SCAN", "program": "our DFT code", "energy_above_hull_meV_per_atom": 85, "magnetic_order": "none"}, "run_times": {"this_property": ["Our DFT code, r²SCAN single point with Bader charges (10 atoms, 384 k-points): 33 s on 4 vCPUs (AMD EPYC)."]}}